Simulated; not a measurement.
{"formula": "Mg2HgZn2Se5", "space_group": "I-4m2", "property": "dielectric response", "method": {"name": "r²SCAN perturbation theory for the field, and r²SCAN+rVV10 finite displacements for the vibrations, at 0 K", "program": "dft", "known_error": "In our tests against measurements, in r²SCAN, electronic permittivities of main-group and closed-shell compounds were typically 4% too high (65 crystals), and static ones under 20 were 4% off (85, mostly measured at room temperature)."}, "notes": ["In our tests on crystals that have gaps under 1.5 eV and no Pb or Bi, the electronic permittivity was up to 40% off.", "The indices and the reflectance, at normal incidence, hold well below the gap and above the vibrations, and the polarisability is by Clausius and Mossotti's relation. A single permittivity is a mean over directions, and the single index and the reflectance follow from the mean electronic permittivity. The principal indices are listed lowest first, and the birefringence is their spread.", "Tensors have x along a and y in the plane of a and b, and a Born tensor is that of the atom at its site's listed position, with a row for each direction of the field. An element's sites are numbered in the structure's order.", "The listed frequencies are harmonic, at Γ and transverse, with each degenerate set given once. Stability away from Γ wasn't calculated.", "The static permittivity is for a cell that keeps its shape, so it leaves out any part from a piezoelectric strain.", "The values leave out spin–orbit coupling.", "The remaining notes are on the crystal's structure and ground state.", "The gap in r²SCAN+rVV10 is typically 20 to 30% too narrow, by our tests."], "caution": "Some of these results are doubtful; see the notes after them.", "structure": {"cell": {"a": 4.123, "c": 29.506}, "sites": [["Mg", "4e", 0, 0, 0.1987], ["Hg", "2a", 0, 0, 0], ["Zn", "4e", 0, 0, 0.3985], ["Se", "2c", 0, 0.5, 0.25], ["Se", "4f", 0, 0.5, 0.0562], ["Se", "4f", 0, 0.5, 0.6475]], "relaxed_in": "r²SCAN+rVV10", "starting_structure": "a calculated one, made by putting other elements into a structure from the Materials Project or the Crystallography Open Database and relaxing it with the learned potential PET-OMat"}, "values": {"static_permittivity": 10.6, "electronic_permittivity": 6.04, "ionic_permittivity": 4.55, "refractive_index": 2.46, "principal_refractive_indices": [2.401, 2.485, 2.485], "birefringence": 0.085, "reflectance_below_the_gap": 0.178, "electronic_polarisability_Å3_per_formula_unit": 37.5, "static_permittivity_tensor": [[11.5, 0, 0], [0, 11.5, 0], [0, 0, 8.81]], "electronic_permittivity_tensor": [[6.18, 0, 0], [0, 6.18, 0], [0, 0, 5.76]], "born_charges_e": [{"site": "Mg", "mean": 2.04, "tensor": [[1.85, 0, 0], [0, 1.78, 0], [0, 0, 2.48]]}, {"site": "Hg", "mean": 2.48, "tensor": [[2.72, 0, 0], [0, 2.72, 0], [0, 0, 2.0]]}, {"site": "Zn", "mean": 2.02, "tensor": [[2.09, 0, 0], [0, 2.27, 0], [0, 0, 1.71]]}, {"site": "Se1", "mean": -2.13, "tensor": [[-1.91, 0, 0], [0, -1.91, 0], [0, 0, -2.56]]}, {"site": "Se2", "mean": -2.11, "tensor": [[-2.24, 0, 0], [0, -2.34, 0], [0, 0, -1.76]]}, {"site": "Se3", "mean": -2.12, "tensor": [[-1.83, 0, 0], [0, -2.38, 0], [0, 0, -2.15]]}], "infrared_active_frequencies_cm-1": [24, 47, 59, 75, 80, 139, 154, 184, 195, 204, 206, 274, 283, 317], "permittivity_that_each_adds": [1.25, 0.12, 0.0, 0.0, 0.07, 0.01, 0.87, 0.17, 0.27, 0.43, 0.39, 0.18, 0.45, 0.34], "other_optical_frequencies_cm-1": [89, 174, 221, 338], "highest_polar_longitudinal_frequency_cm-1": 349}, "ground_state": {"method": "r²SCAN+rVV10", "program": "dft", "energy_above_hull_meV_per_atom": 29, "magnetic_order": "none"}, "notes_on_the_results": {"notes": ["The least direct gap is only 1.41 eV in r²SCAN, whose gaps are usually too narrow, so the electronic permittivity and the figures that follow from it may be too large. In our tests r²SCAN's ε∞ was 7% above measurement in GaAs, but 29% in Cu₂O, whose band edge has d states.", "Of the 4.55 that the ions add to the mean permittivity, 1.25 comes from the vibration at 24 cm⁻¹ (kinetic energy 55% Hg, 28% Se and 13% Zn), 0.87 from that at 154 cm⁻¹ (81% Se and 14% Hg) and 0.45 from that at 283 cm⁻¹ (75% Mg and 25% Se). The polar vibrations' mean frequency, weighted by what each adds and taken over inverse squares, is 44 cm⁻¹.", "The lowest optical vibration's kinetic energy is 55% Hg, 28% Se and 13% Zn, and the highest one's 91% Mg."]}, "run_times": {"this_property": ["r²SCAN+rVV10 finite-difference Γ-point phonons with their ground state (10 atoms, 128 k-points): 8 s on one H100 GPU.", "r²SCAN DFPT permittivity and Born charges with their ground state (10 atoms, 128 k-points, further k-points of its own for the field's response): 5 s on one H100 GPU.", "Together these used 13 s of an H100."]}}